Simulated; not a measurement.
{"formula": "Ba9La2S12", "space_group": "C2/m", "property": "surface energy and band edges", "of": {"face": "(1 0 1)", "termination": "2 S, with Ba9La2S8 at 0.20 Å beneath it as cut"}, "method": {"name": "r²SCAN+rVV10 on a slab, with HSE06 for the band edges that are marked so", "program": "dft", "known_error": "In our tests on ten faces, ionisation energies were on average 0.4 eV off in HSE06 and 0.8 in r²SCAN, and up to 1.1 and 1.7 too low (MgO), and seven faces' affinities 0.3 and 0.4 eV off on average, and up to 0.9 and 1.2; the surface energy is untested."}, "notes": ["The band edges are the crystal's own, and leave out the face's states in the gap.", "The cut breaks 7.6 Ba–S (3.05 to 3.24 Å) and 1.7 La–S (2.95 Å) bonds per nm², for the two new faces together.", "The slab is bare and stoichiometric. A learned potential (PET-OMat) chose its cut and starting positions, from which r²SCAN+rVV10 relaxed it, with its middle held. A reconstruction may have been missed.", "The remaining notes are on the crystal's structure and ground state.", "The gap in r²SCAN+rVV10 is typically 20 to 30% too narrow, by our tests."], "values": {"surface_energy_J_per_m2": 0.47, "ionisation_energy_eV": 4.81, "electron_affinity_eV": 2.25, "ionisation_energy_hse06_eV": 5.15, "electron_affinity_hse06_eV": 1.99, "gap_at_face_eV": 2.27, "filled_surface_states_above_valence_top_eV": 0.29, "tensile_surface_stress_averaged_over_directions_N_per_m": 0.7, "outer_atoms_move_out_from_slab_middle_A": {"S": -0.17}}, "structure": {"cell": {"a": 7.716, "b": 13.362, "c": 14.67, "beta": 100.1}, "sites": [["Ba", "2a", 0, 0, 0], ["Ba", "4g", 0, 0.3305, 0], ["Ba", "4i", 0.2591, 0, 0.741], ["Ba", "8j", 0.2406, 0.3395, 0.7407], ["La", "4h", 0, 0.1667, 0.5], ["S", "4i", 0.0972, 0, 0.3874], ["S", "4i", 0.3757, 0, 0.1253], ["S", "8j", 0.123, 0.1664, 0.8685], ["S", "8j", 0.1451, 0.3173, 0.3874]], "relaxed_in": "r²SCAN+rVV10", "starting_structure": "a calculated one from the Materials Project", "slab": {"atoms": 138, "thickness_A": 18.9, "surface_cell": {"a": 13.36, "b": 17.73, "gamma": 90.0}}}, "ground_state": {"method": "r²SCAN+rVV10", "program": "dft", "energy_above_hull_meV_per_atom": 51, "magnetic_order": "none"}, "run_times": {"this_property": ["The learned potential PET-OMat, first guess at the structure, which DFT may not use (23 atoms): 7 s on 4 vCPUs (Intel Xeon).", "The learned potential PET-OMat, screening and relaxations of candidate slabs, 3 runs (at most 128 atoms): from 83 s (1 face) to 5.8 min (19 faces) on 16 vCPUs, summing to 9.0 min.", "r²SCAN+rVV10 relaxation in a fixed cell, 6 runs (cell with vacuum): from 37 s (46 atoms, 6 k-points, 4 steps) to 79 s (138 atoms, 2 k-points, 5 steps) on 16 vCPUs (AMD EPYC), summing to 5.2 min.", "r²SCAN+rVV10 single point, 12 runs: from 12 s (23 atoms, 32 k-points) to 71 s (138 atoms, 4 k-points, cell with vacuum) on 16 vCPUs, summing to 6.5 min.", "r²SCAN+rVV10 single point with band energies, 3 runs (cell with vacuum): from 2.0 min (69 atoms, 6 k-points, bands at 17 k-points) to 3.7 min (138 atoms, 4 k-points, bands at 12 k-points) on 16 vCPUs (AMD EPYC), summing to 8.9 min.", "r²SCAN+rVV10 single point with band energies, 2 runs (23 atoms, 12 k-points, bands at 1 k-point): 21 to 23 s each on 4 vCPUs (Intel Xeon).", "HSE06 single point with band energies (23 atoms, 12 k-points, bands at 2 k-points): 30 s on 32 vCPUs (Intel Xeon).", "HSE06 single point, 3 runs (cell with vacuum): from 62 s (46 atoms, 2 k-points) to 3.9 min (92 atoms, 1 k-point) on 16 vCPUs, summing to 6.1 min.", "Together these used 9.9 vCPU-hours.", "These runs were for 3 cuts of its faces together."]}}